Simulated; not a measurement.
{"series": "on β-Si₃N₄(0001) with 6.0 NH₂ and 6.0 NH per nm²: M(NtBu)₂(NMe₂)₂ binds at N–H and loses NMe₂ as HNMe₂", "what_changes": "the central atom M", "about": "These values are gathered from the members' own records, and the series may have further members that aren't given here. A pair of members is compared in the methods that have both. The methods disagree on it if two put it in opposite orders, each by more than any stated margin, and it's otherwise too close to tell if one is within that margin. Signs are counted likewise. A percentage is null where the mean size is within the margin. Agreement between methods doesn't show that they're right.", "quantities": [{"quantity": "the barrier from the lowest earlier minimum on the surface to the saddle, in eV", "methods_and_checks": ["Plane-wave PAW DFT on slabs in the DFT code, with no zero-point terms. A learned potential proposed the structures, r²SCAN+rVV10 converged them, and any other method is a single point on those. This sort of step missed our check against measurements. Against 4 measured apparent activation energies, of silanes with silica's OH and of water with Al–CH₃, with zero-point terms added, r²SCAN+rVV10 was off by 0.27 eV on average (31% of their mean size), and too low in 2. On the same structures the error was 0.26 eV (30%) in HSE06-D3(BJ), 0.28 eV (33%) in rev-vdW-DF2, 0.48 eV (56%) in RPBE. Of 5 differences over 0.3 eV between those cases, r²SCAN+rVV10 had the right sign in 3, and was off by 0.45 eV (55%) on average. One reference was measured in supercritical CO₂, and one is our slope through two measured rates. No barrier of a metal precursor, or on a nitride, was checked. As a rough test of energies, one molecule's ligand exchanges in r²SCAN+rVV10 released this share of a whole cycle's measured heat, which includes the film's condensation: 72% for Al₂O₃. RPBE has no dispersion term, so can put a state that dispersion binds, as it does a large adsorbed molecule, far too high. The methods' agreement is therefore also counted without it."], "members": [{"member": "Mo", "note": "Its own record lists a doubt.", "r²SCAN+rVV10": 0.83, "HSE06-D3(BJ)": 0.89, "rev-vdW-DF2": 0.94, "RPBE": 2.09, "ωB97M-V": 0.93}, {"member": "W", "r²SCAN+rVV10": 0.9, "HSE06-D3(BJ)": 0.94, "rev-vdW-DF2": 0.99, "RPBE": 1.99, "ωB97M-V": 1.0}], "agreement": {"margin": 0.03, "all methods but RPBE": {"on_each_member's_sign": {"agree": 2, "disagree": 0}, "on_each_pair's_order": {"agree": 1, "disagree": 0}}, "all methods": {"on_each_member's_sign": {"agree": 2, "disagree": 0}, "on_each_pair's_order": {"agree": 0, "disagree": 1}}, "HSE06-D3(BJ) against r²SCAN+rVV10": {"on_each_member's_sign": {"agree": 2, "disagree": 0}, "on_each_pair's_order": {"agree": 1, "disagree": 0}, "mean_difference": 0.05, "mean_absolute_difference_as_percent_of_the_mean_size": 5.8, "mean_absolute_difference_in_changes_between_members_as_percent_of_their_mean_size": 28.6}, "rev-vdW-DF2 against r²SCAN+rVV10": {"on_each_member's_sign": {"agree": 2, "disagree": 0}, "on_each_pair's_order": {"agree": 1, "disagree": 0}, "mean_difference": 0.1, "mean_absolute_difference_as_percent_of_the_mean_size": 11.6, "mean_absolute_difference_in_changes_between_members_as_percent_of_their_mean_size": 28.6}, "ωB97M-V against r²SCAN+rVV10": {"on_each_member's_sign": {"agree": 2, "disagree": 0}, "on_each_pair's_order": {"agree": 1, "disagree": 0}, "mean_difference": 0.1, "mean_absolute_difference_as_percent_of_the_mean_size": 11.6, "mean_absolute_difference_in_changes_between_members_as_percent_of_their_mean_size": 0.0}, "RPBE against r²SCAN+rVV10": {"on_each_member's_sign": {"agree": 2, "disagree": 0}, "on_each_pair's_order": {"agree": 0, "disagree": 1}, "mean_difference": 1.17, "mean_absolute_difference_as_percent_of_the_mean_size": 135.8, "mean_absolute_difference_in_changes_between_members_as_percent_of_their_mean_size": 242.9}}}, {"quantity": "the largest rise on the whole way from the reactants to the products, any desorption included, in eV", "methods_and_checks": ["Plane-wave PAW DFT on slabs in the DFT code, with no zero-point terms. A learned potential proposed the structures, r²SCAN+rVV10 converged them, and any other method is a single point on those. This sort of step missed our check against measurements. Against 4 measured apparent activation energies, of silanes with silica's OH and of water with Al–CH₃, with zero-point terms added, r²SCAN+rVV10 was off by 0.27 eV on average (31% of their mean size), and too low in 2. On the same structures the error was 0.26 eV (30%) in HSE06-D3(BJ), 0.28 eV (33%) in rev-vdW-DF2, 0.48 eV (56%) in RPBE. Of 5 differences over 0.3 eV between those cases, r²SCAN+rVV10 had the right sign in 3, and was off by 0.45 eV (55%) on average. One reference was measured in supercritical CO₂, and one is our slope through two measured rates. No barrier of a metal precursor, or on a nitride, was checked. As a rough test of energies, one molecule's ligand exchanges in r²SCAN+rVV10 released this share of a whole cycle's measured heat, which includes the film's condensation: 72% for Al₂O₃. RPBE has no dispersion term, so can put a state that dispersion binds, as it does a large adsorbed molecule, far too high. The methods' agreement is therefore also counted without it."], "members": [{"member": "Mo", "note": "Its own record lists a doubt.", "r²SCAN+rVV10": 0.83, "HSE06-D3(BJ)": 0.89, "rev-vdW-DF2": 0.94, "RPBE": 2.63, "ωB97M-V": 0.93}, {"member": "W", "r²SCAN+rVV10": 0.9, "HSE06-D3(BJ)": 0.94, "rev-vdW-DF2": 0.99, "RPBE": 2.54, "ωB97M-V": 1.0}], "agreement": {"margin": 0.03, "all methods but RPBE": {"on_each_member's_sign": {"agree": 2, "disagree": 0}, "on_each_pair's_order": {"agree": 1, "disagree": 0}}, "all methods": {"on_each_member's_sign": {"agree": 2, "disagree": 0}, "on_each_pair's_order": {"agree": 0, "disagree": 1}}, "HSE06-D3(BJ) against r²SCAN+rVV10": {"on_each_member's_sign": {"agree": 2, "disagree": 0}, "on_each_pair's_order": {"agree": 1, "disagree": 0}, "mean_difference": 0.05, "mean_absolute_difference_as_percent_of_the_mean_size": 5.8, "mean_absolute_difference_in_changes_between_members_as_percent_of_their_mean_size": 28.6}, "rev-vdW-DF2 against r²SCAN+rVV10": {"on_each_member's_sign": {"agree": 2, "disagree": 0}, "on_each_pair's_order": {"agree": 1, "disagree": 0}, "mean_difference": 0.1, "mean_absolute_difference_as_percent_of_the_mean_size": 11.6, "mean_absolute_difference_in_changes_between_members_as_percent_of_their_mean_size": 28.6}, "ωB97M-V against r²SCAN+rVV10": {"on_each_member's_sign": {"agree": 2, "disagree": 0}, "on_each_pair's_order": {"agree": 1, "disagree": 0}, "mean_difference": 0.1, "mean_absolute_difference_as_percent_of_the_mean_size": 11.6, "mean_absolute_difference_in_changes_between_members_as_percent_of_their_mean_size": 0.0}, "RPBE against r²SCAN+rVV10": {"on_each_member's_sign": {"agree": 2, "disagree": 0}, "on_each_pair's_order": {"agree": 0, "disagree": 1}, "mean_difference": 1.72, "mean_absolute_difference_as_percent_of_the_mean_size": 198.8, "mean_absolute_difference_in_changes_between_members_as_percent_of_their_mean_size": 228.6}}}, {"quantity": "the saddle's energy from the gas, in eV", "methods_and_checks": ["Plane-wave PAW DFT on slabs in the DFT code, with no zero-point terms. A learned potential proposed the structures, r²SCAN+rVV10 converged them, and any other method is a single point on those. This sort of step missed our check against measurements. Against 4 measured apparent activation energies, of silanes with silica's OH and of water with Al–CH₃, with zero-point terms added, r²SCAN+rVV10 was off by 0.27 eV on average (31% of their mean size), and too low in 2. On the same structures the error was 0.26 eV (30%) in HSE06-D3(BJ), 0.28 eV (33%) in rev-vdW-DF2, 0.48 eV (56%) in RPBE. Of 5 differences over 0.3 eV between those cases, r²SCAN+rVV10 had the right sign in 3, and was off by 0.45 eV (55%) on average. One reference was measured in supercritical CO₂, and one is our slope through two measured rates. No barrier of a metal precursor, or on a nitride, was checked. As a rough test of energies, one molecule's ligand exchanges in r²SCAN+rVV10 released this share of a whole cycle's measured heat, which includes the film's condensation: 72% for Al₂O₃. RPBE has no dispersion term, so can put a state that dispersion binds, as it does a large adsorbed molecule, far too high. The methods' agreement is therefore also counted without it."], "members": [{"member": "Mo", "note": "Its own record lists a doubt.", "r²SCAN+rVV10": 0.03, "HSE06-D3(BJ)": 0.04, "rev-vdW-DF2": 0.29, "RPBE": 2.63, "ωB97M-V": 0.08}, {"member": "W", "r²SCAN+rVV10": 0.07, "HSE06-D3(BJ)": 0.03, "rev-vdW-DF2": 0.31, "RPBE": 2.54, "ωB97M-V": 0.1}], "agreement": {"margin": 0.03, "all methods but RPBE": {"on_each_member's_sign": {"agree": 0, "disagree": 0, "too_close_to_tell": 2}, "on_each_pair's_order": {"agree": 0, "disagree": 0, "too_close_to_tell": 1}}, "all methods": {"on_each_member's_sign": {"agree": 0, "disagree": 0, "too_close_to_tell": 2}, "on_each_pair's_order": {"agree": 0, "disagree": 1}}, "HSE06-D3(BJ) against r²SCAN+rVV10": {"on_each_member's_sign": {"agree": 0, "disagree": 0, "too_close_to_tell": 2}, "on_each_pair's_order": {"agree": 0, "disagree": 0, "too_close_to_tell": 1}, "mean_difference": -0.015, "mean_absolute_difference_as_percent_of_the_mean_size": 50.0, "mean_absolute_difference_in_changes_between_members_as_percent_of_their_mean_size": 125.0}, "rev-vdW-DF2 against r²SCAN+rVV10": {"on_each_member's_sign": {"agree": 1, "disagree": 0, "too_close_to_tell": 1}, "on_each_pair's_order": {"agree": 0, "disagree": 0, "too_close_to_tell": 1}, "mean_difference": 0.25, "mean_absolute_difference_as_percent_of_the_mean_size": 500.0, "mean_absolute_difference_in_changes_between_members_as_percent_of_their_mean_size": 50.0}, "ωB97M-V against r²SCAN+rVV10": {"on_each_member's_sign": {"agree": 1, "disagree": 0, "too_close_to_tell": 1}, "on_each_pair's_order": {"agree": 0, "disagree": 0, "too_close_to_tell": 1}, "mean_difference": 0.04, "mean_absolute_difference_as_percent_of_the_mean_size": 80.0, "mean_absolute_difference_in_changes_between_members_as_percent_of_their_mean_size": 50.0}, "RPBE against r²SCAN+rVV10": {"on_each_member's_sign": {"agree": 1, "disagree": 0, "too_close_to_tell": 1}, "on_each_pair's_order": {"agree": 0, "disagree": 1}, "mean_difference": 2.54, "mean_absolute_difference_as_percent_of_the_mean_size": 5070.0, "mean_absolute_difference_in_changes_between_members_as_percent_of_their_mean_size": 325.0}}}, {"quantity": "the adsorption energy, in eV", "methods_and_checks": ["Plane-wave PAW DFT on slabs in the DFT code, with no zero-point terms. A learned potential proposed the structures, r²SCAN+rVV10 converged them, and any other method is a single point on those. This sort of step missed our check against measurements. Against 4 measured apparent activation energies, of silanes with silica's OH and of water with Al–CH₃, with zero-point terms added, r²SCAN+rVV10 was off by 0.27 eV on average (31% of their mean size), and too low in 2. On the same structures the error was 0.26 eV (30%) in HSE06-D3(BJ), 0.28 eV (33%) in rev-vdW-DF2, 0.48 eV (56%) in RPBE. Of 5 differences over 0.3 eV between those cases, r²SCAN+rVV10 had the right sign in 3, and was off by 0.45 eV (55%) on average. One reference was measured in supercritical CO₂, and one is our slope through two measured rates. No barrier of a metal precursor, or on a nitride, was checked. As a rough test of energies, one molecule's ligand exchanges in r²SCAN+rVV10 released this share of a whole cycle's measured heat, which includes the film's condensation: 72% for Al₂O₃. RPBE has no dispersion term, so can put a state that dispersion binds, as it does a large adsorbed molecule, far too high. The methods' agreement is therefore also counted without it."], "members": [{"member": "Mo", "note": "Its own record lists a doubt.", "r²SCAN+rVV10": -0.8, "HSE06-D3(BJ)": -0.86, "rev-vdW-DF2": -0.65, "RPBE": 0.54, "ωB97M-V": -0.85}, {"member": "W", "r²SCAN+rVV10": -0.83, "HSE06-D3(BJ)": -0.91, "rev-vdW-DF2": -0.68, "RPBE": 0.55, "ωB97M-V": -0.9}], "agreement": {"margin": 0.03, "all methods but RPBE": {"on_each_member's_sign": {"agree": 2, "disagree": 0}, "on_each_pair's_order": {"agree": 0, "disagree": 0, "too_close_to_tell": 1}}, "all methods": {"on_each_member's_sign": {"agree": 0, "disagree": 2}, "on_each_pair's_order": {"agree": 0, "disagree": 0, "too_close_to_tell": 1}}, "HSE06-D3(BJ) against r²SCAN+rVV10": {"on_each_member's_sign": {"agree": 2, "disagree": 0}, "on_each_pair's_order": {"agree": 0, "disagree": 0, "too_close_to_tell": 1}, "mean_difference": -0.07, "mean_absolute_difference_as_percent_of_the_mean_size": 8.6, "mean_absolute_difference_in_changes_between_members_as_percent_of_their_mean_size": null}, "rev-vdW-DF2 against r²SCAN+rVV10": {"on_each_member's_sign": {"agree": 2, "disagree": 0}, "on_each_pair's_order": {"agree": 0, "disagree": 0, "too_close_to_tell": 1}, "mean_difference": 0.15, "mean_absolute_difference_as_percent_of_the_mean_size": 18.4, "mean_absolute_difference_in_changes_between_members_as_percent_of_their_mean_size": null}, "ωB97M-V against r²SCAN+rVV10": {"on_each_member's_sign": {"agree": 2, "disagree": 0}, "on_each_pair's_order": {"agree": 0, "disagree": 0, "too_close_to_tell": 1}, "mean_difference": -0.06, "mean_absolute_difference_as_percent_of_the_mean_size": 7.4, "mean_absolute_difference_in_changes_between_members_as_percent_of_their_mean_size": null}, "RPBE against r²SCAN+rVV10": {"on_each_member's_sign": {"agree": 0, "disagree": 2}, "on_each_pair's_order": {"agree": 0, "disagree": 0, "too_close_to_tell": 1}, "mean_difference": 1.36, "mean_absolute_difference_as_percent_of_the_mean_size": 166.9, "mean_absolute_difference_in_changes_between_members_as_percent_of_their_mean_size": null}}}, {"quantity": "the reaction energy, in eV", "methods_and_checks": ["Plane-wave PAW DFT on slabs in the DFT code, with no zero-point terms. A learned potential proposed the structures, r²SCAN+rVV10 converged them, and any other method is a single point on those. This sort of step missed our check against measurements. Against 4 measured apparent activation energies, of silanes with silica's OH and of water with Al–CH₃, with zero-point terms added, r²SCAN+rVV10 was off by 0.27 eV on average (31% of their mean size), and too low in 2. On the same structures the error was 0.26 eV (30%) in HSE06-D3(BJ), 0.28 eV (33%) in rev-vdW-DF2, 0.48 eV (56%) in RPBE. Of 5 differences over 0.3 eV between those cases, r²SCAN+rVV10 had the right sign in 3, and was off by 0.45 eV (55%) on average. One reference was measured in supercritical CO₂, and one is our slope through two measured rates. No barrier of a metal precursor, or on a nitride, was checked. As a rough test of energies, one molecule's ligand exchanges in r²SCAN+rVV10 released this share of a whole cycle's measured heat, which includes the film's condensation: 72% for Al₂O₃. RPBE has no dispersion term, so can put a state that dispersion binds, as it does a large adsorbed molecule, far too high. The methods' agreement is therefore also counted without it."], "members": [{"member": "Mo", "note": "Its own record lists a doubt.", "r²SCAN+rVV10": -0.68, "HSE06-D3(BJ)": -0.88, "rev-vdW-DF2": -0.52, "RPBE": 0.53, "ωB97M-V": -0.79}, {"member": "W", "r²SCAN+rVV10": -0.69, "HSE06-D3(BJ)": -0.93, "rev-vdW-DF2": -0.55, "RPBE": 0.48, "ωB97M-V": -0.8}], "agreement": {"margin": 0.03, "all methods but RPBE": {"on_each_member's_sign": {"agree": 2, "disagree": 0}, "on_each_pair's_order": {"agree": 0, "disagree": 0, "too_close_to_tell": 1}}, "all methods": {"on_each_member's_sign": {"agree": 0, "disagree": 2}, "on_each_pair's_order": {"agree": 0, "disagree": 0, "too_close_to_tell": 1}}, "HSE06-D3(BJ) against r²SCAN+rVV10": {"on_each_member's_sign": {"agree": 2, "disagree": 0}, "on_each_pair's_order": {"agree": 0, "disagree": 0, "too_close_to_tell": 1}, "mean_difference": -0.22, "mean_absolute_difference_as_percent_of_the_mean_size": 32.1, "mean_absolute_difference_in_changes_between_members_as_percent_of_their_mean_size": null}, "rev-vdW-DF2 against r²SCAN+rVV10": {"on_each_member's_sign": {"agree": 2, "disagree": 0}, "on_each_pair's_order": {"agree": 0, "disagree": 0, "too_close_to_tell": 1}, "mean_difference": 0.15, "mean_absolute_difference_as_percent_of_the_mean_size": 21.9, "mean_absolute_difference_in_changes_between_members_as_percent_of_their_mean_size": null}, "ωB97M-V against r²SCAN+rVV10": {"on_each_member's_sign": {"agree": 2, "disagree": 0}, "on_each_pair's_order": {"agree": 0, "disagree": 0, "too_close_to_tell": 1}, "mean_difference": -0.11, "mean_absolute_difference_as_percent_of_the_mean_size": 16.1, "mean_absolute_difference_in_changes_between_members_as_percent_of_their_mean_size": null}, "RPBE against r²SCAN+rVV10": {"on_each_member's_sign": {"agree": 0, "disagree": 2}, "on_each_pair's_order": {"agree": 0, "disagree": 0, "too_close_to_tell": 1}, "mean_difference": 1.19, "mean_absolute_difference_as_percent_of_the_mean_size": 173.7, "mean_absolute_difference_in_changes_between_members_as_percent_of_their_mean_size": null}}}]}